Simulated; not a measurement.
{"formula": "Ir4Cu2B3", "space_group": "Amm2", "property": "Mössbauer parameters", "of": {"nucleus": "193Ir"}, "method": {"name": "r²SCAN", "program": "dft", "known_error": "These runs use's own PAW data, which differ from the ground state's."}, "notes": ["Spin–orbit coupling is left out, which can move the gradients at and beside Ir. In our tests it moved some heavy elements' by next to nothing, and Bi's in Bi₂Se₃ by over half.", "Where the asymmetry is near 1, the signs and Vzz's axis say little."], "caution": "Some of these results are doubtful; see the notes after them.", "values": {"sites": {"Ir1": {"isomer_shift_mm_per_s": -0.27, "quadrupole_splitting_mm_per_s": 0.74, "Vzz_1e21_V_per_m2": 4.3, "asymmetry": 0.83, "Vzz_axis": "along c"}, "Ir2": {"isomer_shift_mm_per_s": -0.55, "quadrupole_splitting_mm_per_s": -1.75, "Vzz_1e21_V_per_m2": -11.1, "asymmetry": 0.4, "Vzz_axis": "along a"}, "Ir3": {"isomer_shift_mm_per_s": -0.6, "quadrupole_splitting_mm_per_s": 0.59, "Vzz_1e21_V_per_m2": 3.42, "asymmetry": 0.84, "Vzz_axis": "along a"}, "Ir4": {"isomer_shift_mm_per_s": -0.53, "quadrupole_splitting_mm_per_s": 1.62, "Vzz_1e21_V_per_m2": 9.54, "asymmetry": 0.79, "Vzz_axis": "along c"}}, "mean_isomer_shift_mm_per_s": -0.49}, "structure": {"cell": {"a": 2.802, "b": 2.834, "c": 25.49}, "sites": [["Ir", "2a", 0, 0, 0], ["Ir", "2a", 0, 0, 0.4004], ["Ir", "2b", 0.5, 0, 0.1009], ["Ir", "2b", 0.5, 0, 0.7027], ["Cu", "2a", 0, 0, 0.2742], ["Cu", "2b", 0.5, 0, 0.8298], ["B", "2a", 0, 0, 0.1693], ["B", "2a", 0, 0, 0.5613], ["B", "2b", 0.5, 0, 0.9362]], "relaxed_in": "r²SCAN", "starting_structure": "a calculated one from the Materials Project"}, "ground_state": {"method": "r²SCAN", "program": "dft", "energy_above_hull_meV_per_atom": 1, "magnetic_order": "none"}, "notes_on_the_results": {"notes": ["The parameters are for atoms at rest. Velocities are for the γ ray of 73 keV. The splitting has the sign of eQVzz, for the ground level's tabulated quadrupole moment Q of +751 mb (Stone, IAEA, INDC(NDS)-0833, 2021). A site's number counts its element's sites in the structure's order.", "At Ir3, a coarser mesh of k-points changes the quadrupole splitting by 0.03 mm/s.", "By Löwdin's projections in the DFT code, Ir1's d orbitals hold 7.84 electrons, and dxy + dx²−y² − (dxz + dyz)/2 − dz² is +0.17, with z along the axis of Vzz; Ir2's d orbitals hold 7.95 electrons, and dxy + dx²−y² − (dxz + dyz)/2 − dz² is +0.13, with z along the axis of Vzz; Ir4's d orbitals hold 7.94 electrons, and dxy + dx²−y² − (dxz + dyz)/2 − dz² is −0.30, with z along the axis of Vzz. These counts move charge from anions to cations, so they compare only between sites with like neighbours, and to about 0.03 electron. A positive imbalance makes Vzz more positive, but uneven p orbitals, which aren't counted, often outweigh it.", "The isomer shift is against Ir metal, from the density at the nucleus by a straight line that is fitted to the measured shifts of 7 sites. So few sites make the known error itself unsure, and five of them are complex ions, which we calculated in salts of our own choice."]}, "run_times": {"this_property": ["r²SCAN single point with electric field gradients (9 atoms, 3,840 k-points): 78 s on 4 vCPUs (Intel Xeon).", "r²SCAN single point with electric field gradients on a coarser k-mesh as a check (9 atoms, 1,872 k-points): 2.2 min on 4 vCPUs (Intel Xeon).", "r²SCAN single point (9 atoms, 864 k-points): 58 s on 4 vCPUs (AMD EPYC).", "Together these used 18 vCPU-minutes."]}}